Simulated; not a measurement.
{"formula": "MnRh14Ir", "space_group": "P4/mmm", "property": "Bader charges", "method": {"name": "r²SCAN, with Bader's analysis of the density", "program": "our DFT code", "known_error": "In our tests on over 100 crystals, our DFT code's and VASP's mean charges of an element differed by 0.01 e in the median, and by about 0.3 e at most, in perchlorates, where our DFT code's match a calculation with all the electrons."}, "notes": ["Sites are numbered by element in the order of the structure's list, and are given only where an element's atoms differ by 0.05 e or more.", "A Bader charge is not an oxidation state: in a salt it's usually smaller, and in an alloy it also counts how the atoms share the space.", "Our own script averages the atoms' charges, and gives any maximum of the density on a bond between two like atoms of a non-metal or metalloid to those atoms.", "Electrons between the atoms, as in an electride, count as an atom's unless the density has a maximum there.", "The values leave out spin–orbit coupling.", "The remaining notes are on the crystal's structure and ground state.", "r²SCAN can give a metal moments that are too large, or that the real one lacks, and can choose the wrong order."], "structure": {"cell": {"a": 5.377, "c": 7.608}, "sites": [["Mn", "1a", 0, 0, 0], ["Rh", "1b", 0, 0, 0.5], ["Rh", "1d", 0.5, 0.5, 0.5], ["Rh", "2e", 0, 0.5, 0.5], ["Rh", "2f", 0, 0.5, 0], ["Rh", "8r", 0.2505, 0.2505, 0.2502], ["Ir", "1c", 0.5, 0.5, 0]], "relaxed_in": "r²SCAN", "starting_structure": "a calculated one from the Alexandria database"}, "values": {"mean_charges_e": {"Mn": 0.91, "Rh": -0.05, "Ir": -0.18}, "charges_of_unlike_sites_e": {"Rh1": -0.03, "Rh2": 0.04, "Rh3": -0.01, "Rh4": -0.11, "Rh5": -0.06}, "mean_basin_volumes_Å3": {"Mn": 9.8, "Rh": 13.9, "Ir": 15.3}}, "ground_state": {"method": "r²SCAN", "program": "our DFT code", "energy_above_hull_meV_per_atom": 6, "magnetic_order": "antiferromagnetic"}, "run_times": {"this_property": ["Our DFT code, r²SCAN single point with Bader charges (32 atoms, 600 k-points, spin-polarised): 2.9 min on 16 vCPUs (AMD EPYC)."]}}